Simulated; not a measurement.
{"formula": "C8H8Cl2N4Zn", "space_group": "Ccce", "property": "band gap under pressure", "method": {"name": "r²SCAN+rVV10, from cells of slightly less and more volume with the shape and atoms relaxed, at 0 K", "program": "dft", "known_error": "In our tests of r²SCAN on nine mostly stiff crystals without moments, the gap's dE/d ln V was on average 1.0 eV from the measured one and its dE/dP 7 meV per GPa, though a soft crystal's error per GPa can be many times that."}, "notes": ["Its molecules, chains or layers are only weakly bound to one another, so the modulus, and any slope per GPa, is rough.", "The remaining notes are on the crystal's structure and ground state.", "The gap in r²SCAN+rVV10 is typically 20 to 30% too narrow, by our tests."], "caution": "Some of these results are doubtful; see the notes after them.", "structure": {"origin_choice": 2, "cell": {"a": 10.051, "b": 10.456, "c": 10.112}, "sites": [["Zn", "4a", 0, 0.25, 0.25], ["C", "16i", 0.1456, 0.171, 0.5069], ["C", "16i", 0.2423, 0.1724, 0.6047], ["N", "16i", 0.1536, 0.2487, 0.4026], ["H", "16i", 0.0616, 0.1065, 0.5127], ["H", "16i", 0.2354, 0.1096, 0.6895], ["Cl", "8f", 0, 0.0182, 0.25]], "relaxed_in": "r²SCAN+rVV10", "starting_structure": "a measured one from the Crystallography Open Database"}, "values": {"gap_slope_with_pressure_meV_per_GPa": -30.1, "gap_slope_with_log_volume_eV": 0.54, "least_direct_gap_slope_with_log_volume_eV": 0.54, "hydrostatic_bulk_modulus_GPa": 18.0}, "ground_state": {"method": "r²SCAN+rVV10", "program": "dft", "energy_above_hull_meV_per_atom": 248, "band_gap_eV": 2.49, "magnetic_order": "none"}, "notes_on_the_results": {"notes": ["With 2% less and more volume (steps of 0.02 in ln V), and the shape and atoms relaxed, the pressure changes by +0.39 and −0.33 GPa, which is a bulk modulus of 18.0 GPa. Each 1% of volume changes a by 0.17%, b by 0.73% and c by 0.10%.", "The r²SCAN+rVV10 gap changes by −11 meV when squeezed and by +10 meV when stretched, so dE/d ln V is 0.54 eV and dE/dP is −30.1 meV per GPa.", "The gap stays direct, so the least direct gap has nearly the same slope.", "A slope of under 1 eV in the volume is within the method's error, so even its sign is unsure."]}, "run_times": {"this_property": ["r²SCAN+rVV10 relaxation in a fixed cell, 8 runs (46 atoms, 72 k-points): from 12 s (1 step) to 28 s (5 steps) on 16 vCPUs (AMD EPYC), summing to 2.8 min.", "r²SCAN+rVV10 single point with band energies, 3 runs (46 atoms, 32 k-points, bands at 12 k-points): 10 to 12 s each on 16 vCPUs (AMD EPYC), summing to 33 s.", "Together these used 53 vCPU-minutes."]}}